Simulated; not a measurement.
{"formula": "La2SnBi5", "space_group": "Cmmm", "property": "electric field gradients and quadrupole couplings", "method": {"name": "r²SCAN+rVV10", "program": "dft", "known_error": "In our tests on 74 crystals, 83 quadrupole couplings of various elements lay typically 10% from the measured ones, and within 25% four times in five, though small ones can be far off."}, "notes": ["The gradients are for atoms at rest. Vzz is the tensor's principal value of largest size. A coupling is the size of eQVzz/h, for the isotope's tabulated quadrupole moment Q (Stone, IAEA, INDC(NDS)-0833, 2021, and for Bi arXiv:2503.19488). A site's number counts its element's sites in the structure's order. The gradients are calculated with harder PAW data than usual, which can change the gradients at elements other than Bi by about a tenth.", "Spin–orbit coupling is left out, which can move the gradients at and beside Sn and Bi. In our tests it moved some heavy elements' by next to nothing, and Bi's in Bi₂Se₃ by over half."], "caution": "Some of these results are doubtful; see the notes after them.", "values": {"sites": {"La": {"Vzz_1e21_V_per_m2": 0.93, "asymmetry": 0.33, "isotope": "139La", "quadrupole_coupling_size_MHz": 4.65, "highest_NQR_line_MHz": 0.986}, "Sn": {"Vzz_1e21_V_per_m2": 18.7, "asymmetry": 0.01}, "Bi1": {"Vzz_1e21_V_per_m2": 66.6, "asymmetry": 0.15, "Vzz_axis": "along a", "isotope": "209Bi", "quadrupole_coupling_size_MHz": 680, "highest_NQR_line_MHz": 113}, "Bi2": {"Vzz_1e21_V_per_m2": 61.4, "asymmetry": 0.08, "Vzz_axis": "along b", "isotope": "209Bi", "quadrupole_coupling_size_MHz": 627, "highest_NQR_line_MHz": 104}, "Bi3": {"Vzz_1e21_V_per_m2": 71.6, "asymmetry": 0.02, "Vzz_axis": "along c", "isotope": "209Bi", "quadrupole_coupling_size_MHz": 731, "highest_NQR_line_MHz": 122}}}, "structure": {"cell": {"a": 9.734, "b": 9.866, "c": 5.044}, "sites": [["La", "4i", 0, 0.2484, 0], ["Sn", "2c", 0.5, 0, 0.5], ["Bi", "2d", 0, 0, 0.5], ["Bi", "4f", 0.25, 0.25, 0.5], ["Bi", "4g", 0.2563, 0, 0]], "relaxed_in": "r²SCAN+rVV10", "starting_structure": "a calculated one from the Alexandria database"}, "ground_state": {"method": "r²SCAN+rVV10", "program": "dft", "energy_above_hull_meV_per_atom": 44, "magnetic_order": "none"}, "notes_on_the_results": {"notes": ["By Löwdin's projections, Bi1's p orbital along the axis of Vzz holds 0.93 electrons, and the two across it 1.16 each on average; Bi2's p orbital along the axis of Vzz holds 0.93 electrons, and the two across it 1.14 each on average; Bi3's p orbital along the axis of Vzz holds 0.92 electrons, and the two across it 1.16 each on average. These counts move charge from anions to cations, so they compare only between sites with like neighbours, and to about 0.03 electron. In our tests such counts followed large changes of a gradient, but not always those of about 10%.", "At La and Sn, a coarser mesh of k-points may change the gradient by up to a quarter, or by 0.04 × 10²¹ V/m² where it is small."]}, "run_times": {"this_property": ["r²SCAN+rVV10 single point with electric field gradients, 2 runs (8 atoms, 800 eV cutoff): 48 s (800 k-points) and 75 s (1,584 k-points) on 16 vCPUs (AMD EPYC).", "r²SCAN+rVV10 single point (8 atoms, 350 k-points): 39 s on 4 vCPUs (AMD EPYC).", "Together these used 35 vCPU-minutes."]}}